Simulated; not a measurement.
{"formula": "AgGaS2", "space_group": "I-42d", "property": "the elastic constants, and the bulk, shear and Young's moduli, in a hybrid", "method": {"name": "small strains in a hybrid, starting from the crystal as relaxed in HSEsol", "program": "dft", "run_in": "HSEsol", "as_run": ["The DFT code strained the relaxed crystal in HSEsol. Its stresses are corrected for a coarse k-mesh by runs of r²SCAN."], "in_general": "The crystal is strained slightly along each independent direction, in the hybrid that relaxed it and its own magnetic order. Each cell's atoms are relaxed on a coarse k-mesh, and r²SCAN's change of stress on a fine one corrects for that, except in a magnetic or correlated insulator, or where a strain nearly closes r²SCAN's gap. The moduli are Hill's means at 0 K. The DFT code relaxes the crystal and each strained cell's atoms, and gives the stresses. Our own scripts combine them and fit the constants."}, "notes": ["The DFT code strained the relaxed crystal in HSEsol. Its stresses are corrected for a coarse k-mesh by runs of r²SCAN."], "values": {"bulk_modulus_in_GPa": 74, "shear_modulus_in_GPa": 23, "Young's_modulus_in_GPa": 64}, "structure": {"cell": {"a": 5.68, "c": 10.394}, "sites": [["Ag", "4a", 0, 0, 0], ["Ga", "4b", 0, 0, 0.5], ["S", "8d", 0.2873, 0.25, 0.125]], "relaxed_in": "HSEsol", "starting_structure": "a measured one from the Crystallography Open Database"}, "notes_on_the_results": {"notes": ["Elastic constants in GPa (atoms relaxed under strains of about 1%, x along a and y in the plane of a and b): C₁₁ = 97.1, C₁₂ = 64.3, C₁₃ = 63.7, C₃₃ = 87.5, C₄₄ = 29.5, C₆₆ = 36.7.", "A polycrystal, by Hill's mean: bulk modulus 73.8 GPa, shear modulus 23.4 GPa, Young's modulus 63.6 GPa, Poisson's ratio 0.36.", "Held at the hybrid's lattice and not its own, and with its atoms relaxed, r²SCAN gives a bulk modulus of 77.9 GPa and a shear modulus of 18.1 GPa."]}, "run_times": {"this_calculation": ["r²SCAN relaxation in a fixed cell for the elastic constants, 3 runs (8 atoms, 5×5×5 k-mesh): from 27 s (3 steps) to 48 s (5 steps) on 4 vCPUs (AMD EPYC), summing to 1.9 min.", "r²SCAN relaxation in a fixed cell for the elastic constants, 2 runs (8 atoms, 5×5×5 k-mesh): 23 s (8 steps) and 32 s (7 steps) on 16 vCPUs (AMD EPYC).", "HSEsol relaxation in a fixed cell for the elastic constants, 4 runs (8 atoms, 32 k-points): from 64 s (4 steps) to 3.0 min (6 steps) on 16 vCPUs, summing to 8.3 min.", "r²SCAN single point for the elastic constants, 8 runs (8 atoms): from 4 s (32 k-points) to 8 s (5×5×5 k-mesh) on 4 vCPUs (AMD EPYC), summing to 44 s.", "Together these used 2.6 vCPU-hours."]}}